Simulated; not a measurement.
{"formula": "Ba6N3Te", "space_group": "P2_1/m", "property": "relaxed structure and formation energy", "method": {"name": "r²SCAN+rVV10", "program": "dft"}, "notes": ["A learned potential took the relaxation's first steps, and DFT finished it. No distortion of lower symmetry was looked for, except any that an order of spins or orbitals brings, so the crystal may be unstable against one.", "The values with spin–orbit coupling rest on a further run, with no atom moved and the spins started along c. All the others leave it out.", "The hull is built from a list of measured and predicted phases of these elements, in the same method. Most of those were relaxed by a learned potential and then loosely by DFT, which in a few left the potential's cell as it was.", "The states at the Fermi level are averaged over about 0.1 eV.", "A label such as Ba1 counts that element's sites, in the structure's order.", "The formation energy is relative to bcc Ba, N₂ molecules and trigonal Te.", "Our list of phases has no other structure of this formula, so none was compared."], "caution": "Some of these results are doubtful; see the notes after them.", "values": {"formation_energy_eV_per_atom": -0.922, "energy_above_hull_meV_per_atom": 60, "cohesive_energy_eV_per_atom": 3.95, "band_gap_eV": 0.0, "states_at_fermi_level_per_eV_per_atom": 0.1, "unenhanced_sommerfeld_coefficient_mJ_per_K2_per_mol_of_atoms": 0.24, "density_g_per_cm3": 5.01, "volume_Å3_per_atom": 32.96, "magnetic_order": "ferromagnetic", "kind_of_order_is_decided_in_this_method": false, "net_moment_μB_per_formula_unit": 0.34, "formation_energy_with_spin_orbit_eV_per_atom": -0.921, "band_gap_with_spin_orbit_eV": 0.0, "states_at_fermi_level_with_spin_orbit_per_eV_per_atom": 0.1, "dimensions_of_bonding": 3, "is_polar": false, "nearest_neighbours_Å": {"Ba–N": 2.46, "Ba–Te": 3.44}, "neighbours": {"Ba1": "3 N (1 at 2.55 and 2 at 2.89 Å) and 2 Te at 3.44 Å [BaN₃Te₂ square pyramid]", "Ba2": "3 N (1 at 2.69 and 2 at 2.71 Å), 9 Ba at 3.71 to 4.20 Å and 1 Te at 4.22 Å", "Ba3": "3 N (2 at 2.65 and 1 at 2.67 Å) [BaN₃, with angles of 101 and 105°]", "Ba4": "3 N (1 at 2.46 and 2 at 3.20 Å), 1 Ba at 3.37 Å and 2 Te at 3.53 Å", "Ba5": "3 N (1 at 2.63 and 2 at 2.80 Å) [BaN₃, with angles of 94 and 97°]", "Ba6": "3 N (2 at 2.88 and 1 at 2.95 Å), 3 Te (2 at 3.55 and 1 at 3.96 Å) and 4 Ba (2 at 3.77, 1 at 3.79 and 1 at 3.83 Å) [BaN₃Te₃ octahedron, uneven bonds, angles 73 to 97°]", "N1 and N3": "6 Ba at 2.55 to 2.89 Å", "N2": "6 Ba at 2.46 to 3.20 Å", "Te": "8 Ba at 3.44 to 4.22 Å"}, "lowest_mixture_of_other_formulas": [{"formula": "Ba12N7", "space_group": "P2/m", "share_of_atoms": 0.633, "formation_energy_eV_per_atom": -0.672, "structure_is_from": "our own calculations"}, {"formula": "Ba6N2Te3", "space_group": "R-3c", "share_of_atoms": 0.367, "formation_energy_eV_per_atom": -1.518, "structure_is_by_analogy": true}], "energy_above_that_mixture_meV_per_atom": 60}, "structure": {"cell": {"a": 12.087, "b": 4.195, "c": 13.53, "beta": 106.11}, "sites": [["Ba", "2e", 0.0406, 0.25, 0.2902], ["Ba", "2e", 0.1307, 0.25, 0.5754], ["Ba", "2e", 0.4513, 0.25, 0.2353], ["Ba", "2e", 0.6232, 0.25, 0.0768], ["Ba", "2e", 0.7026, 0.25, 0.5977], ["Ba", "2e", 0.8079, 0.25, 0.892], ["N", "2e", 0.2399, 0.25, 0.2601], ["N", "2e", 0.5623, 0.25, 0.8875], ["N", "2e", 0.9031, 0.25, 0.5569], ["Te", "2e", 0.1343, 0.25, 0.8882]], "relaxed_in": "r²SCAN+rVV10", "before_relaxation": {"source": "a calculated one from the Alexandria database", "space_group": "P2_1/m", "cell": {"a": 11.925, "b": 4.24, "c": 14.467, "beta": 106.62}, "sites": [["Ba", "2e", 0.0282, 0.25, 0.2821], ["Ba", "2e", 0.1357, 0.25, 0.5578], ["Ba", "2e", 0.4564, 0.25, 0.2281], ["Ba", "2e", 0.6281, 0.25, 0.0707], ["Ba", "2e", 0.7025, 0.25, 0.6096], ["Ba", "2e", 0.813, 0.25, 0.8909], ["N", "2e", 0.2401, 0.25, 0.2593], ["N", "2e", 0.5571, 0.25, 0.8886], ["N", "2e", 0.9123, 0.25, 0.5691], ["Te", "2e", 0.1275, 0.25, 0.9026]]}}, "notes_on_the_results": {"notes": ["Through its 3 N and 0 to 3 Te, each Ba shares a face with 0 to 1 Ba, edges with 3 to 11 Ba, and corners with 7 to 14 Ba (Ba–N/Te–Ba 85 to 178°).", "The strongest bonds, judged by their lengths, form a three-dimensional network, which would be layers without the Ba–N bonds of 3.20 Å or more.", "The magnetic order is undecided, since no order with opposed spins was tried. DFT often gives a metal weak moments that the real one lacks, so this one's may not be real.", "Its electrons could fill whole bands, but these overlap the next by at least 1.28 eV."], "on_the_method": {"known_error": "On compounds with a large volume per atom in our tests, it missed measured formation enthalpies by 0.06 eV per atom and volumes by 1.7% on average. Its competing phases and elements may have used any of our builds. Put on one zero, their energies agreed within 0.13 meV per atom in nine of ten, but about one magnetic run in fifty ended in another state."}}, "run_times": {"relaxation_and_ground_state": ["The learned potential PET-MAD, first guess at the structure, which DFT may not use (20 atoms): 18 s on 4 vCPUs (AMD EPYC).", "r²SCAN+rVV10 single point, 6 runs (20 atoms): from 6 s (56 k-points, light settings) to 56 s (140 k-points, spin-polarised) on 16 vCPUs, summing to 2.0 min.", "r²SCAN+rVV10 relaxation, 2 runs (20 atoms, 60 k-points): 19 s (7 steps) and 44 s (spin-polarised, 8 steps) on 16 vCPUs (AMD EPYC).", "r²SCAN+rVV10 single point with band energies (20 atoms, 140 k-points, bands at 132 k-points, spin-polarised): 56 s on 16 vCPUs (AMD EPYC).", "r²SCAN+rVV10 single point with density of states (20 atoms, 36 k-points, 288-point k-mesh for the density of states, spin-polarised): 38 s on 16 vCPUs (AMD EPYC).", "r²SCAN+rVV10+SOC single point with density of states (20 atoms, 36 k-points, 288-point k-mesh for the density of states): 3.9 min on 16 vCPUs (Intel Xeon).", "Together these used 2.3 vCPU-hours."]}}